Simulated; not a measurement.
{"formula": "BaTe2O6", "space_group": "Cmcm", "property": "lattice thermal conductivity", "of": {"temperature_K": 600}, "method": {"name": "the phonons' Boltzmann equation with three-phonon, four-phonon and isotope scattering, and wave-like tunnelling between branches, on forces from r²SCAN", "program": "The DFT code, phono3py 4.13 and FourPhonon 1.3, with our own scripts for the force constants", "known_error": "In our test of r²SCAN near 300 K on 7 crystals with such strongly damped phonons, it was typically a factor of 1.4 from the measured value, and mostly too low."}, "notes": ["The crystal is taken as perfectly ordered, and any mixing of its elements on one kind of site, as in a solid solution, would usually lower the conductivity, and greatly if their masses differ widely.", "The conductivity is a mean over directions, for the perfect lattice as it is at 0 K, whether or not that survives to this temperature.", "The force constants were fitted to the forces in 78 randomly displaced supercells, with Born charges found by perturbation theory with r²SCAN.", "The strongest bonds set the cubic forces' share, which says little of a loosely held atom.", "The carriers' medians are weighted by the heat that each mode carries, and that of the free path needn't be the product of the other two. These medians follow whichever modes still carry the heat, so more scattering can raise them.", "The carriers' speed along a direction is only its part that way, and the figures that name no direction are of the mean.", "Branches are counted from the lowest at each wavevector.", "The phonons' mesh has 378 wavevectors, and a listed mode's share of the heat is that of all its equivalent wavevectors together. The modes nearest Γ also stand for the longer waves that the mesh misses, so their shares, and those of the lowest frequencies, depend on the mesh. The four-phonon rates are sampled at random, so the lifetime and share of a mode that is scattered mostly that way can be far off.", "Tunnelling between branches is in the conductivity, and is left out of the shares of the heat and of the medians.", "The grains' walls are taken to scatter every phonon. The values by axis within one grain have the bulk crystal's tunnelling.", "An element's sites are numbered in the order in which the structure lists them.", "Wavevectors q are in the reciprocal axes of the conventional cell. After ≡ comes the shortest equivalent one.", "The values leave out spin–orbit coupling.", "The remaining notes are on the crystal's structure and ground state.", "The gap in r²SCAN is typically 20 to 30% too narrow, by our tests."], "caution": "Some of these results are doubtful; see the notes after them.", "structure": {"cell": {"a": 5.598, "b": 12.87, "c": 7.363}, "sites": [["Ba", "4c", 0, 0.2796, 0.25], ["Te", "4a", 0, 0, 0], ["Te", "4c", 0, 0.5852, 0.25], ["O", "4c", 0, 0.7272, 0.25], ["O", "4c", 0, 0.953, 0.25], ["O", "16h", 0.2362, 0.1051, 0.0449]], "relaxed_in": "r²SCAN", "starting_structure": "a calculated one from the Materials Project"}, "values": {"conductivity_W_per_m_K": 1.2, "conductivity_by_axis_W_per_m_K": {"a": 1.6, "b": 0.49, "c": 1.5}, "isotopically_pure_conductivity_W_per_m_K": 1.2, "conductivity_in_100_nm_grains_W_per_m_K": 1.2, "conductivity_by_axis_within_one_100_nm_grain_W_per_m_K": {"a": 1.6, "b": 0.46, "c": 1.4}, "frequency_below_which_heat_is_carried_in_100_nm_grains_cm-1": {"50%": 150, "90%": 519}, "percent_of_heat_by_the_lowest_three_branches_in_100_nm_grains": 30, "lattice_thermal_diffusivity_mm2_per_s": 0.46, "isochoric_heat_capacity_MJ_per_m3_K": 2.61, "heat_carriers": {"median_free_path_nm": 0.99, "median_speed_km_per_s": 2.2, "median_lifetime_ps": 0.52, "percent_of_heat_capacity_that_carries_half_the_heat": 6.6}, "heat_carriers_along_the_best_direction": {"median_speed_km_per_s": 1.8, "median_lifetime_ps": 0.52, "percent_of_heat_capacity_that_carries_half_the_heat": 4.2}, "heat_carriers_along_the_worst_direction": {"median_speed_km_per_s": 2.0, "median_lifetime_ps": 3.3, "percent_of_heat_capacity_that_carries_half_the_heat": 0.1}, "frequency_below_which_heat_is_carried_cm-1": {"50%": 132, "90%": 512}, "percent_of_heat_by_frequency_cm-1": {"0 to 100": 44, "100 to 200": 16, "200 to 300": 9, "300 to 400": 11, "400 to 500": 9, "500 to 600": 3, "600 to 700": 6, "over 700": 2}, "percent_of_heat_by_branch": {"1": 7, "2": 12, "3": 13, "4": 2, "5": 2, "6": 1, "7 to 54": 61}, "modes_that_carry_the_most_heat": [{"branch": 3, "at": "q = (0, 0, 1/7)", "equivalent_wavevectors": 2, "frequency_cm-1": 38, "speed_km_per_s": 4.9, "lifetime_ps": 6.5, "percent_of_heat": 2.9}, {"branch": 3, "at": "q = (0, 1/3, 0)", "equivalent_wavevectors": 2, "frequency_cm-1": 34, "speed_km_per_s": 3.8, "lifetime_ps": 6.7, "percent_of_heat": 2.7}, {"branch": 3, "at": "q = (1/9, 0, 0)", "equivalent_wavevectors": 2, "frequency_cm-1": 37, "speed_km_per_s": 5.1, "lifetime_ps": 4.1, "percent_of_heat": 2.0}, {"branch": 3, "at": "q = (1/9, 1/3, 0)", "equivalent_wavevectors": 4, "frequency_cm-1": 41, "speed_km_per_s": 3.5, "lifetime_ps": 3.0, "percent_of_heat": 1.5}, {"branch": 2, "at": "q = (1/9, 1/3, 1/7)", "equivalent_wavevectors": 8, "frequency_cm-1": 34, "speed_km_per_s": 2.5, "lifetime_ps": 3.5, "percent_of_heat": 1.5}, {"branch": 2, "at": "q = (0, 1/3, 1/7)", "equivalent_wavevectors": 4, "frequency_cm-1": 31, "speed_km_per_s": 2.4, "lifetime_ps": 5.6, "percent_of_heat": 1.3}, {"branch": 2, "at": "q = (1/9, 1/3, 0)", "equivalent_wavevectors": 4, "frequency_cm-1": 31, "speed_km_per_s": 2.6, "lifetime_ps": 4.5, "percent_of_heat": 1.2}, {"branch": 2, "at": "q = (0, 0, 1/7)", "equivalent_wavevectors": 2, "frequency_cm-1": 20, "speed_km_per_s": 2.9, "lifetime_ps": 7.5, "percent_of_heat": 1.2}], "heat_capacity_weighted_anharmonic_linewidth_percent_of_frequency": 8.0, "cubic_forces_at_classical_thermal_displacements_percent_of_harmonic": 21, "four_phonon_percent_of_heat_carrying_phonons_scattering": 24, "tunnelling_percent_of_conductivity": 42}, "ground_state": {"method": "r²SCAN", "program": "dft", "energy_above_hull_meV_per_atom": 0, "magnetic_order": "none"}, "notes_on_the_results": {"notes": ["The conductivity would be 22% higher without four-phonon scattering, and unchanged in the relaxation-time approximation.", "Our own correction for the longest sound waves, which phono3py's mesh samples poorly, gives 5% of the conductivity.", "Tunnelling isn't calculated again for the mean values without four-phonon scattering, with one isotope of each element and in grains, but is held at 0.51 W/(m K).", "By the fitted force constants, the lowest optical mode at Γ is 44 cm⁻¹, moving the atoms mostly along c, with 70% of its kinetic energy on Ba, 18% on Te (11% on Te1) and 12% on O; and the lowest mode of the waves that double the cell, at the zone-boundary point q = (1, 0, 0) ≡ (0, 1, 0), is 27 cm⁻¹, moving the atoms mostly along a, with 60% of its kinetic energy on Te (31% on Te2 and 28% on Te1), 23% on O (14% on O3) and 17% on Ba. Under 40 cm⁻¹ the fit can be off by tens of cm⁻¹, and can hide a weak instability.", "At 600 K its phonons are strongly damped. Heat then also shifts their frequencies, which is left out, and can change the value by a third or more.", "A separate calculation of its harmonic spectrum, by frozen waves, found no imaginary mode at its own wavevectors."]}, "run_times": {"this_property": ["Drawing of randomly displaced supercells: 2 s on 4 vCPUs (AMD EPYC).", "r²SCAN single point, 70 runs: from 7 s (72 atoms, 4 k-points) to 28 s (90 atoms, 6 k-points) on 16 vCPUs (AMD EPYC), summing to 15 min.", "r²SCAN single point, 12 runs: from 17 s (54 atoms, 4 k-points) to 30 s (90 atoms, 2 k-points) on 4 vCPUs (AMD EPYC), summing to 4.5 min.", "r²SCAN DFPT permittivity and Born charges with their ground state (18 atoms, 72 k-points, further k-points of its own for the field's response): 17 s on 16 vCPUs (AMD EPYC).", "phono3py and FourPhonon, phonon Boltzmann transport with three-phonon scattering and randomly sampled four-phonon processes, after a fit of force constants to given forces (18 atoms, 378 three-phonon q-points): 3.5 min on 16 vCPUs (AMD EPYC).", "Together these used 5.4 vCPU-hours."]}}